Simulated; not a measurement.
{"formula": "BaCuBi2", "space_group": "P4/nmm", "property": "relaxed structure and formation energy", "method": {"name": "r²SCAN+rVV10", "program": "our DFT code"}, "notes": ["A learned potential took the relaxation's first steps, and DFT finished it. No distortion of lower symmetry was looked for, except any that an order of spins or orbitals brings, so the crystal may be unstable against one.", "The hull is built from a list of measured and predicted phases of these elements, in the same method. Most of those were relaxed by a learned potential and then loosely by DFT, which in a few left the potential's cell as it was.", "In our tests the cohesive energies of 22 transition metals missed by 0.4 eV per atom on average, and a compound carries its elements' errors in proportion.", "Without spin–orbit coupling, which lowers free atoms of Tl, Pb, Bi and Po, the cohesive energy is too high.", "The states at the Fermi level are averaged over about 0.1 eV.", "A label such as Bi1 counts that element's sites, in the structure's order.", "The formation energy is relative to bcc Ba, fcc Cu and rhombohedral Bi."], "values": {"formation_energy_eV_per_atom": -0.502, "energy_above_hull_meV_per_atom": 110, "cohesive_energy_eV_per_atom": 3.37, "band_gap_eV": 0.0, "states_at_fermi_level_per_eV_per_atom": 0.51, "unenhanced_sommerfeld_coefficient_mJ_per_K2_per_mol_of_atoms": 1.19, "density_g_per_cm3": 8.47, "volume_Å3_per_atom": 30.33, "magnetic_order": "none", "formation_energy_with_spin_orbit_eV_per_atom": -0.523, "band_gap_with_spin_orbit_eV": 0.0, "states_at_fermi_level_with_spin_orbit_per_eV_per_atom": 0.59, "dimensions_of_bonding": 3, "is_polar": false, "nearest_neighbours_Å": {"Cu–Bi": 2.7, "Bi–Bi": 3.28, "Ba–Bi": 3.55}, "neighbours": {"Ba": "8 Bi (4 at 3.55 and 4 at 3.71 Å) and 4 Cu at 3.58 Å [1 more Bi at 4.10 Å]", "Cu": "4 Bi at 2.70 Å, 4 Cu at 3.28 Å and 4 Ba at 3.58 Å", "Bi1": "4 Bi at 3.28 Å and 4 Ba at 3.71 Å", "Bi2": "4 Cu at 2.70 Å and 4 Ba at 3.55 Å [1 more Ba at 4.10 Å]"}, "lowest_mixture_of_other_formulas": [{"formula": "BaBi2", "space_group": "P2_1/m", "share_of_atoms": 0.75, "formation_energy_eV_per_atom": -0.817, "structure_is_by_analogy": true}, {"formula": "Cu", "share_of_atoms": 0.25}], "energy_above_that_mixture_meV_per_atom": 110}, "structure": {"origin_choice": 2, "cell": {"a": 4.646, "c": 11.242}, "sites": [["Ba", "2c", 0.25, 0.25, 0.2425], ["Cu", "2a", 0.75, 0.25, 0], ["Bi", "2b", 0.75, 0.25, 0.5], ["Bi", "2c", 0.25, 0.25, 0.8778]], "relaxed_in": "r²SCAN+rVV10", "before_relaxation": {"source": "a calculated one from the Alexandria database", "space_group": "P4/nmm", "origin_choice": 2, "cell": {"a": 4.713, "c": 11.377}, "sites": [["Ba", "2c", 0.25, 0.25, 0.2399], ["Cu", "2a", 0.75, 0.25, 0], ["Bi", "2b", 0.75, 0.25, 0.5], ["Bi", "2c", 0.25, 0.25, 0.8759]]}}, "notes_on_the_results": {"notes": ["The values with spin–orbit coupling rest on a further run, with no atom moved. All the others leave it out. In our tests on six compounds, our DFT code and VASP differed by 0.01 eV per atom on average in the coupling's effect on the formation energy. The coupling's change in the states at the Fermi level is only rough, above all near a band's edge, since its tetrahedra aren't corrected for the bands' curvature.", "Another structure of this formula, one from Alexandria in space group Cmcm, lies 37 meV per atom below the crystal. That structure has a formation energy of −0.539 eV per atom and 30.0 Å³ per atom, and is listed with 8 atoms in its primitive cell. On its own mesh of k-points, that structure's gap is zero in r²SCAN+rVV10.", "No moments survive from a start with parallel spins."], "on_the_method": {"known_error": "On compounds with a large volume per atom in our tests, it missed measured formation enthalpies by 0.06 eV per atom and volumes by 1.7% on average. Its competing phases and elements may have used any of our builds. Put on one zero, their energies agreed within 0.13 meV per atom in nine of ten, but about one magnetic run in fifty ended in another state."}}, "run_times": {"relaxation_and_ground_state": ["The learned potential PET-MAD, first guess at the structure, which DFT may not use (8 atoms): 9 s on 4 vCPUs (AMD EPYC).", "Our DFT code, r²SCAN+rVV10 single point, 4 runs (8 atoms): from 11 s (128 k-points, light settings) to 20 s (384 k-points) on 4 vCPUs (Intel Xeon), summing to 63 s.", "Our DFT code, r²SCAN+rVV10 relaxation (8 atoms, 144 k-points, 6 steps): 10 s on 16 vCPUs (Intel Xeon).", "Our DFT code, r²SCAN+rVV10 single point with band energies (8 atoms, 196 k-points, bands at 101 k-points): 13 s on 16 vCPUs (Intel Xeon).", "Our DFT code, r²SCAN+rVV10 single point with density of states (8 atoms, 147 k-points, 1,176-point k-mesh for the density of states): 11 s on 16 vCPUs (Intel Xeon).", "Our DFT code, r²SCAN+rVV10+SOC single point with density of states (8 atoms, 147 k-points, 1,176-point k-mesh for the density of states): 47 s on 16 vCPUs (Intel Xeon).", "Together these used 26 vCPU-minutes."]}}